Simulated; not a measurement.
{"film": "amorphous InGaZnO₄ of low density (5.24 g/cm³)", "defect": "one added H", "method": "Plane-wave PAW DFT in VASP 6.6.1, with the potentials In_d, Ga_d_GW, Zn, O and H, at 450 eV, in a periodic amorphous cell of about 72 metal atoms, made self-consistent at the one k-point (¼, ¼, ¼). Each run begins with a rough one in PBEsol, which in a charged cell gives a BRMIX warning, as it starts from neutral atoms. Every run is a single point at a structure that r²SCAN relaxed in our DFT code, in a cell that a learned potential had quenched. A defect's structure is a minimum from a search about one site. It needn't be the lowest there, nor its charge the stable one. The cell has one defect for about 100 O, and a uniform background cancels any charge. Its O are matched to the perfect film's by the least movement, which also names any vacant site, and a distance from the defect is from the nearest of that site and its H. r²SCAN and LAK are meta-GGAs, and HSE06 is a screened hybrid. A shift is a core electron's binding energy, as XPS sees it, less its element's mean in the perfect cell. An initial-state shift has no hole, and is that of the depth of r²SCAN's 1s level, for the metals too. A shift with the hole comes from the cost in total energy of taking an electron from one atom's O 1s, In 3d, Ga 2p or Zn 2p shell and out of the cell, while the valence electrons relax, without spin, and the atoms and the other core electrons are held. That cost less the 1s level's depth is set against its mean over eight O, or two atoms of that metal, drawn at random from the perfect cell, and the difference is added to the initial-state shift. A defect's cell is aligned with the perfect one on the levels of the half of the atoms that lie furthest from the defect. The atoms described are any hydroxyl's O, the nearest metal to any H on metal and, where electrons are trapped, the nearby metal or pair of metals whose spheres gain most s electrons in r²SCAN. Beside an H, those must also match the metals that hold the electrons in our DFT code. If that leaves no O or no metal, the most changed one is added, which is that within 4 Å whose 1s level the defect moves most, up or down. In, Ga and Zn count as bonded to O within 2.65, 2.35 and 2.5 Å, and to H within 2.45, 2.2 and 2.25, and H to O within 1.3.", "film's_making": "The film is modelled by 8 cubic, periodic and stoichiometric cells of 168 atoms, with no surface and no hydrogen of their own. A learned potential cooled each from a melt, at 10 K/ps from 1,900 to 700 K, in a swollen box that it then released, which left it less dense, with wider voids. r²SCAN relaxed the cells to zero pressure, though a cube keeps a shear stress of about 1 GPa, and aged them: it put a vacancy (neutral, and +2) or a proton at each O, or a hydride beside each metal atom, relaxed, undid that and relaxed again, and kept any form that was over 0.04 eV lower with no O–O or metal–metal bond. A wider search can still find lower ones. A sputtered or ALD film isn't made so, and its structure may differ.", "known_errors": "An initial-state shift can have the wrong sign beside a defect: in our first 450 or so defects, r²SCAN's hole added 0.4 to 1.0 eV at a hydroxyl, and took 0.3 to 1.0 eV from a metal with trapped electrons, 0.2 ± 0.1 from a hydride's metal and 0.1 ± 0.2 from an O beside a vacancy. Beside a charged defect that was alone, with no free carriers, the shifts would be roughly 0.2 eV higher for each positive charge and lower for each negative one, which can be 100% of them, and that isn't added. The few drawn atoms leave the zero of the shifts with a hole unsure by about 0.04 eV, or 8% of a shift of 0.5 eV. In five defects' cells, a cutoff of 600 eV or four k-points moved r²SCAN's shifts by at most 0.01 eV, or 2% of their mean size. Between gases, such shifts were within about 5% of those of PySCF with all electrons, though each metal had only two or three gases. No larger cell was tried, and no second code has repeated a film.", "lab_check": "Against hydroxyls' measured O 1s shifts in eight crystalline hydroxides and oxyhydroxides, r²SCAN's were 14% (0.16 eV) off on average, mostly too small, which passes our bar of 25%. LAK's and HSE06's were 12% off. In amorphous InGaZnO₄, ZnGa₂O₄ and ZnAl₂O₄, seven separations of O 1s from a metal's line, less the same in that metal's own oxide, were 92% (0.23 eV) off in r²SCAN, which misses that bar, though the sources themselves scatter by 0.1 to 0.3 eV. The shifts of metal–metal bonds in GaSe and InSe had the right sign and were 33% too small, but are too few for a test. No shift at a vacancy or a hydride was checked.", "series": "XPS shifts: added H atoms in amorphous InGaZnO₄ of low density (5.24 g/cm³)", "cell": {"name": "cell 1, site 110", "atoms_with_no_defect": "In24 Ga24 Zn24 O96", "side_Å": 13.43, "film's_density_g/cm³": 5.24}, "charge": "−1", "hydrogen_is": "a hydroxyl", "atoms_within_4_Å_of_the_defect_or_described_below,_by_their_numbers_in_this_cell,_xyz_in_Å": "H 168: 0.00 0.00 0.00; O 107: 0.38 -0.74 0.49; Ga 31: 2.24 -0.25 0.83; O 157: 2.08 1.56 0.46; O 72: -2.27 -1.37 -0.31; Zn 71: -1.66 -0.88 -2.04; In 16: -0.95 -2.50 1.05; O 79: -0.88 1.30 2.42; Ga 30: -0.15 -0.39 3.02; O 110: 0.13 -1.88 -2.44; Ga 29: 1.32 -2.59 -1.24; O 127: 2.73 -1.41 -0.84; O 81: 1.62 0.26 2.73; In 11: 1.08 2.31 2.15; O 100: 1.83 1.08 -2.58; O 121: -1.23 0.43 -3.29; O 153: 0.36 -2.18 2.77; O 139: 0.57 -3.53 0.13; O 129: -2.09 -1.40 2.54; Zn 56: 2.72 2.28 -1.14; In 9: -3.67 -0.84 1.20; In 14: 0.65 -0.22 -4.02", "about_this_form": ["A wider search in r²SCAN has since found a lower form at this site and charge.", "In r²SCAN this form's highest filled level lies over the conduction edge or within 0.3 eV of it, so in a larger cell the band may take its electrons.", "Its H is bonded as at charge +1, and metals nearby trap the two further electrons. Except in Ga-rich films with no In, such forms nearly always lie over their site's form at +1 in HSE06, even with the Fermi level at the conduction edge.", "The film doesn't go back once this defect is undone, so its changes include a lasting rearrangement."], "atoms": [{"line": "O 1s of atom 107", "is": "a hydroxyl's O", "neighbours_(and_how_many_O_each_metal_has)": "Ga at 1.95 Å (5 O), In at 2.28 Å (6 O); H at 0.964 Å", "from_the_defect_Å": 0.96, "in_the_perfect_film": "Ga at 1.89 Å (4 O), In at 2.06 Å (4 O), In at 2.22 Å (6 O)", "moved_from_there_Å": 0.25, "initial-state_shift_in_r²SCAN_eV": 0.44, "of_which_the_change_from_the_perfect_film_eV": 0.57, "shift_with_the_hole_eV": {"r²SCAN": 1.25, "LAK": 1.38, "HSE06": 1.26}}, {"line": "In 3d of atom 14", "is": "a metal with a share of the trapped electrons", "neighbours": "O at 2.12, 2.27 and 2.35 Å; nearest metal Zn at 3.06 Å", "from_the_defect_Å": 4.08, "in_the_perfect_film": "O at 2.03, 2.03, 2.06 and 2.11 Å; nearest metal Zn at 3.01 Å", "moved_from_there_Å": 2.4, "s_electrons_gained_in_r²SCAN": 0.28, "initial-state_shift_in_r²SCAN_eV": -0.22, "of_which_the_change_from_the_perfect_film_eV": -0.31, "shift_with_the_hole_eV": {"r²SCAN": -0.93, "LAK": -0.91, "HSE06": -1.03}}], "other_atoms_within_4_Å": {"columns": "the atom (and its neighbours), its distance from the defect in Å, its initial-state shift in r²SCAN, and the change in that from the perfect film, in eV", "rows": ["Ga 31 (5 O, was 4 O) 2.40 -0.11 0.03", "O 157 (InGaZn) 2.64 -0.62 -0.05", "O 72 (In3Zn) 2.67 -0.02 -0.01", "Zn 71 (4 O) 2.78 0.10 -0.30", "In 16 (6 O) 2.88 -0.25 -0.03", "O 79 (InGa2) 2.88 -0.03 0.07", "Ga 30 (5 O) 3.05 -0.31 -0.04", "O 110 (InGaZn2, was InGaZn) 3.09 0.05 0.20", "Ga 29 (4 O) 3.16 -0.15 0.09", "O 127 (In2Ga2, was In2Ga) 3.18 0.03 0.11", "O 81 (InGa2Zn) 3.18 -0.68 -0.19", "In 11 (5 O) 3.33 -0.50 0.00", "O 100 (In2Zn2) 3.34 -0.60 -0.48", "O 121 (In2Zn) 3.54 -0.59 -0.60", "O 153 (InGa2) 3.54 -0.61 -0.03", "O 139 (InGaZn) 3.58 -0.23 -0.06", "O 129 (In2Ga2) 3.58 0.23 0.03", "Zn 56 (4 O) 3.73 -0.49 -0.04", "In 9 (5 O) 3.95 0.51 0.07"]}, "initial-state_shifts_in_r²SCAN_of_the_cell's_95_O_other_than_a_hydroxyl's": {"mean_change_from_the_perfect_film_of_the_11_within_4_Å_eV": -0.09, "greatest_eV": {"here": 0.8, "at_the_same_sites_in_the_perfect_film": 0.74}, "number_over_+0.8_eV": {"here": 0, "at_the_same_sites_in_the_perfect_film": 0}}, "rough_addition_to_the_shifts_beside_the_defect_if_it_were_alone,_with_no_background_or_free_carriers,_as_a_point_charge_in_the_film's_calculated_static_permittivity_eV": -0.25, "mean_seconds_for_one_hole_on_16_vCPUs,_with_the_last_two_starting_from_r²SCAN's_orbitals": {"the start in PBEsol": 336, "r²SCAN": 552, "LAK": 520, "HSE06": 3221}, "run_times": ["r²SCAN ground state, with core levels and field gradients, in VASP, 2 runs (168 to 169 atoms): 792 to 1,159 s each on 16 vCPUs (AMD EPYC).", "single points with a core hole in r²SCAN, then LAK, then HSE06, in VASP, 2 runs (169 atoms): 4,502 to 4,760 s each on 16 vCPUs (AMD EPYC).", "LAK ground state, with core levels and field gradients, in VASP (169 atoms): 1,495 s on 16 vCPUs (Intel Xeon).", "HSE06 ground state, with core levels and field gradients, in VASP (169 atoms): 2,564 s on 16 vCPUs (AMD EPYC)."]}